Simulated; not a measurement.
{"formula": "EuGa2(SeO3)4", "space_group": "P2/m", "property": "electric field gradients and quadrupole couplings", "method": {"name": "r²SCAN", "program": "dft", "known_error": "In our tests on 74 crystals, none a known magnet or with a U, 83 quadrupole couplings lay typically 10% from the measured ones, but small ones can be far off, and in four salts with nearly degenerate d orbitals Fe's Mössbauer splittings were mostly 1.6 to 3 times too large."}, "notes": ["The gradients are for atoms at rest. Vzz is the tensor's principal value of largest size. A coupling is the size of eQVzz/h, for the isotope's tabulated quadrupole moment Q (Stone, IAEA, INDC(NDS)-0833, 2021). A site's number counts its element's sites in the structure's order.", "Spin–orbit coupling is left out, which can move the gradients at and beside Eu. In our tests it moved some heavy elements' by next to nothing, and Bi's in Bi₂Se₃ by over half.", "We haven't compared a gradient at Eu with measurement, so the known error doesn't cover it.", "The gradients are those of the magnetic state, whose order, uneven filling of the orbitals or slight distortion can give a site a gradient or an asymmetry that the structure's symmetry forbids. Where it makes a site's atoms differ, the largest is given. An NQR line leaves out the hyperfine field of that order, which would split it.", "The remaining notes are on the crystal's structure and ground state.", "r²SCAN can make the volume of a compound of divalent Eu 5% too small.", "r²SCAN puts europium's filled 4f states too high, so the real gap may be much wider than r²SCAN's.", "r²SCAN can choose the wrong magnetic order, or give one to a crystal that really has none."], "caution": "Some of these results are doubtful; see the notes after them.", "values": {"sites": {"Eu": {"Vzz_1e21_V_per_m2": 5.48, "asymmetry": 0.99, "isotope": "151Eu", "quadrupole_coupling_size_MHz": 120, "highest_NQR_line_MHz": 31.7}, "Ga1": {"Vzz_1e21_V_per_m2": 1.78, "asymmetry": 0.29, "Vzz_axis": "at 22° to its shortest bond (to O)", "isotope": "69Ga", "quadrupole_coupling_size_MHz": 7.34, "highest_NQR_line_MHz": 3.72}, "Ga2": {"Vzz_1e21_V_per_m2": 2.61, "asymmetry": 0.44, "Vzz_axis": "at 19° to its shortest bond (to O)", "isotope": "69Ga", "quadrupole_coupling_size_MHz": 10.8, "highest_NQR_line_MHz": 5.57}, "Se1": {"Vzz_1e21_V_per_m2": -36.0, "asymmetry": 0.01}, "Se2": {"Vzz_1e21_V_per_m2": -36.1, "asymmetry": 0.0}, "O1": {"Vzz_1e21_V_per_m2": 14.7, "asymmetry": 0.11, "isotope": "17O", "quadrupole_coupling_size_MHz": 9.1, "highest_NQR_line_MHz": 2.72}, "O2": {"Vzz_1e21_V_per_m2": 15.0, "asymmetry": 0.05, "isotope": "17O", "quadrupole_coupling_size_MHz": 9.26, "highest_NQR_line_MHz": 2.78}, "O3": {"Vzz_1e21_V_per_m2": 13.6, "asymmetry": 0.51, "isotope": "17O", "quadrupole_coupling_size_MHz": 8.4, "highest_NQR_line_MHz": 2.41}, "O4": {"Vzz_1e21_V_per_m2": 13.9, "asymmetry": 0.52, "isotope": "17O", "quadrupole_coupling_size_MHz": 8.58, "highest_NQR_line_MHz": 2.46}}}, "structure": {"cell": {"a": 7.021, "b": 5.319, "c": 7.098, "beta": 91.49}, "sites": [["Eu", "1a", 0, 0, 0], ["Ga", "1c", 0, 0, 0.5], ["Ga", "1e", 0.5, 0.5, 0], ["Se", "2m", 0.4139, 0, 0.7785], ["Se", "2n", 0.2081, 0.5, 0.3946], ["O", "2m", 0.2704, 0, 0.5844], ["O", "2n", 0.3983, 0.5, 0.2564], ["O", "4o", 0.0708, 0.2536, 0.3077], ["O", "4o", 0.3176, 0.2373, 0.9131]], "relaxed_in": "r²SCAN", "starting_structure": "a guess, made by putting other elements into another crystal's structure, and relaxing or resizing it with learned potentials"}, "ground_state": {"method": "r²SCAN", "program": "dft", "energy_above_hull_meV_per_atom": 15, "magnetic_order": "ferromagnetic", "kind_of_order_is_decided_in_this_method": false}, "notes_on_the_results": {"notes": ["By Löwdin's projections, Ga1's p orbital along the axis of Vzz holds 0.45 electrons, and the two across it 0.44 each on average; Ga2's p orbital along the axis of Vzz holds 0.43 electrons, and the two across it 0.44 each on average. These counts move charge from anions to cations, so they compare only between sites with like neighbours, and to about 0.03 electron. In our tests an imbalance of under 0.2 electron followed the gradient poorly.", "Where the asymmetry is near 1, Vzz's sign and axis say little.", "The remaining notes are on the crystal's structure and ground state.", "The magnetic order is undecided, since the lowest states are too close to rank with confidence.", "The gap depends on the order: in r²SCAN and on the same k-points, another state, with opposed spins and no net moment, has a gap that is 0.06 eV wider."]}, "run_times": {"this_property": ["r²SCAN single point with electric field gradients (19 atoms, 160 k-points, spin-polarised): 62 s on 16 vCPUs (Intel Xeon).", "r²SCAN single point (19 atoms, 160 k-points, spin-polarised): 30 s on 16 vCPUs (AMD EPYC).", "Together these used 25 vCPU-minutes."]}}